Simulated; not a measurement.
{"formula": "BaY4Si5O17", "space_group": "P2_1/m", "property": "surface energy and band edges", "of": {"face": "(0 1 0)", "terminations": ["half a plane of O, with O at 0.20 Å and Y at 0.50 Å beneath it as cut", "half a plane of O, with BaSiO2 at 1.31 Å beneath it as cut"]}, "method": {"name": "r²SCAN on a slab", "program": "dft"}, "notes": ["The cut leaves half of one plane on each side, and a face that ends in a whole plane can have very different values.", "The cut breaks 6.8 Ba–O (2.68 to 3.11 Å), 5.5 Y–O (2.30 to 2.39 Å) and 2.7 Si–O (1.65 to 1.68 Å) bonds per nm², besides 2.7 Ba–O (3.48 Å) contacts, for the two new faces together.", "The slab's two sides differ, so its energy and stress are their means, and any pair of numbers is in the order of the terminations.", "The slab is bare and stoichiometric. A learned potential (PET-OMat) chose its cut.", "The remaining notes are on the crystal's structure and ground state.", "The gap in r²SCAN is typically 20 to 30% too narrow, by our tests."], "caution": "Some of these results are doubtful; see the notes after them.", "values": {"mean_surface_energy_J_per_m2": null, "ionisation_energy_eV": null, "electron_affinity_eV": null}, "structure": {"cell": {"a": 5.542, "b": 19.794, "c": 6.881, "beta": 106.65}, "sites": [["Ba", "2e", 0.2433, 0.25, 0.3107], ["Y", "4f", 0.3011, 0.0389, 0.6182], ["Y", "4f", 0.3523, 0.6584, 0.0185], ["Si", "2e", 0.0644, 0.25, 0.7807], ["Si", "4f", 0.1968, 0.0608, 0.0956], ["Si", "4f", 0.2284, 0.6358, 0.4927], ["O", "2a", 0, 0, 0], ["O", "2e", 0.3559, 0.25, 0.9186], ["O", "2e", 0.8665, 0.25, 0.9142], ["O", "4f", 0.0184, 0.1837, 0.6304], ["O", "4f", 0.0437, 0.1284, 0.1151], ["O", "4f", 0.1031, 0.5635, 0.5188], ["O", "4f", 0.3624, 0.6735, 0.703], ["O", "4f", 0.3696, 0.0732, 0.9412], ["O", "4f", 0.3741, 0.0342, 0.3131], ["O", "4f", 0.4194, 0.6295, 0.3516]], "relaxed_in": "r²SCAN", "starting_structure": "a calculated one from the Materials Project", "slab": {"atoms": 216, "thickness_A": 39.6, "surface_cell": {"a": 6.88, "b": 11.08, "gamma": 73.3}}}, "ground_state": {"method": "r²SCAN", "program": "dft", "energy_above_hull_meV_per_atom": 0, "magnetic_order": "none"}, "notes_on_the_results": {"notes": ["As cut, the slab has an electric field inside, from a polar cut or from charge that passes between its sides, and it wasn't relaxed. Another termination of this face needn't have one. Such a field tilts a slab's levels, and makes its energy depend on its thickness. So its figures are unreliable, and none is given as a value."], "on_the_method": {"known_error": "None applies, since it gives no value."}}, "run_times": {"this_property": ["The learned potential PET-OMat, first guess at the structure, which DFT may not use (54 atoms): 19 s on 4 vCPUs (AMD EPYC).", "The learned potential PET-OMat, screening and relaxations of candidate slabs, 5 runs: from 4.4 min (at most 128 atoms, 1 face) to 17 min (at most 200 atoms, 6 faces) on 16 vCPUs (AMD EPYC), summing to 50 min.", "r²SCAN relaxation in a fixed cell, 6 runs (cell with vacuum): from 42 s (108 atoms, 3 k-points, 6 steps) to 3.5 min (216 atoms, 6 k-points, 8 steps) on 16 vCPUs (AMD EPYC), summing to 8.7 min.", "r²SCAN single point, 18 runs: from 14 s (54 atoms, 16 k-points) to 23 min (216 atoms, 40 k-points, cell with vacuum) on 16 vCPUs (AMD EPYC), summing to 54 min.", "r²SCAN single point with band energies, 5 runs: from 10 s (54 atoms, 10 k-points, bands at 1 k-point) to 5.2 min (216 atoms, 6 k-points, bands at 17 k-points, cell with vacuum) on 16 vCPUs (AMD EPYC), summing to 12 min.", "HSE06 single point with band energies (54 atoms, 10 k-points, bands at 2 k-points): 31 s on 32 vCPUs (AMD EPYC).", "HSE06 single point, 2 runs (108 atoms, cell with vacuum): 2.3 min (2 k-points) and 2.9 min (4 k-points) on 16 vCPUs (AMD EPYC).", "Together these used 35 vCPU-hours.", "These runs were for 5 cuts of its faces together."]}}